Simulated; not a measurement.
{"property": "core-level binding energies and their shifts (XPS)", "surface": "bare CoSi₂(111), ending in a Si–Co–Si trilayer", "species": "WOCl4 (tetrachlorooxotungsten), adsorbed whole. Its W is bonded to 1 Co and 1 Si of the surface; its O is bonded to 1 Si of the surface; 1 of its Cl is bonded to 1 Co and 1 Si of the surface; 2 of its Cl are each bonded to 1 Si of the surface.", "structure_from": "r²SCAN+rVV10 in our DFT code relaxed it, after a search with a learned potential. It's the lowest structure found in which the adsorbate stays whole, but the search also met a lower product of a reaction. In that functional it lies at -2.27 eV from the clean slab and the free adsorbate.", "series": ["Core levels after adsorption of compounds of W on bare CoSi₂(111), ending in a Si–Co–Si trilayer, changing the ligands", "Core levels after adsorption of WOCl4 on bare silicides and aluminides, changing the compound"], "slab": "The slab was cut from the bulk crystal, with 3 Si–Co–Si trilayers. The lowest is held at the bulk's places. Here its cell has 54 Si, 27 Co, W, O and 4 Cl in all, on 1.10 nm², which makes 0.91 of the added species per nm².", "definition": "A binding energy is the energy that takes one electron out of that atom's core shell, with the other electrons relaxed and the nuclei held, as in the main line of an X-ray photoelectron spectrum (XPS). It counts from the Fermi level. For a shift from a gas, the clean face's work function is added. A shift is this line less the other, so that a positive one is a higher binding energy. Its initial-state part is the change in the depth of the shell's Kohn–Sham level without a hole, and its final-state part is the rest, which is negative where the hole is better screened. Satellites, multiplets and vibrations are left out.", "method": "Plane-wave PAW DFT in VASP 6.6.1, in r²SCAN, RPBE and PBEsol, all on that one structure, with a cutoff of 450 eV, real-space projectors, Gaussian smearing of 0.15 eV, a shifted 3×3 mesh, and the Coulomb kernel cut off across the vacuum. The PAW files are Si_GW, Co, W_sv_GW, O and Cl_GW. Each energy is the difference of two self-consistent total energies, with and without the hole (ΔSCF). The hole is spherical and has no spin, and the rest of the core is frozen. The runs have no spin. The electron goes to the Fermi level. Our own classical correction, for a charge and its mirror image with the calculated dipole, takes out the repulsion of the hole's periodic images. Charges are Bader's, from critic2, and count the hole's own. They're only a rough guide to a shift, since a hole makes its atom's basin swell, and the border between two atoms of one element moves easily. So a species' gain of Bader electrons overstates what the hole draws from the slab, most of all where its atom is bonded to the surface. A bond here is a distance within about 0.4 Å of the sum of two covalent radii.", "scale": "The calculation gives only differences, so each functional is made to match one measured line of each element, which no shift depends on: W 4f7/2 at 31.4 eV from the Fermi level in tungsten (as given by the X-Ray Data Booklet); Cl 2p3/2 at 207.39 eV in HCl gas (as given by Beach, 1985); O 1s at 539.9 eV in H2O gas (as given by Ozaki et al., 2016); Si 2p3/2 at 107.1 eV in SiH4 gas (our estimate from the 107.3 eV that Ozaki et al., 2016 give for Si 2p, which we take for the doublet's centre); Co 2p3/2 at 778.06 eV from the Fermi level in CoTe₂ (as given by Shelke et al., 2025).", "known_errors": "Our lab check was on faces of metals, clean and with atoms or small molecules. r²SCAN missed 19 measured shifts of the substrate's own top atoms by 0.07 eV on average, or 20% of their mean size (RPBE by 0.06 eV and PBEsol by 0.06 eV), and by 0.1 at most, and had the right sign in 15 of the 15 of 0.2 eV or more. It missed 34 binding energies by 0.20 eV on average, or 0.05% (RPBE by 0.26 eV and PBEsol by 0.27 eV), and by 0.7 at most. In a change of those from one species or surface to another it missed by 0.29 eV, or 23% of the changes' mean size. That met our own marks. It had no case like this one, with such a species on this sort of substrate, so these values' errors may be larger. A transition metal's own line in a compound is less sure: r²SCAN missed 6 measured shifts of Ti, Cr, Fe and Co between gases by 0.45 eV on average, or 18% (HSE06 by 0.30 eV). The scale of W and Co is set in a metallic crystal, and carries over to other materials less well. On such scales r²SCAN's binding energies of gases were off from measurements by -0.1 to +0.1 eV for Sn, -1.2 to -0.3 eV for Ti, -1.1 to -0.3 eV for Cr, +0.3 to +0.4 eV for Fe and +0.2 to +0.9 eV for Co (at most 0.3%), and no other element was tested. A distance between such a line and another element's has that error too, and shifts between like compounds should be surer. On the molecules by which we chose the PAW files, r²SCAN's shifts differed on average from those of all-electron PySCF, whose whole core relaxes, by 0.07 eV for W (1%; 4 molecules; 0.03 eV in the final-state part alone), 0.09 eV for Cl (3%; 7 molecules; 0.03 eV in the final-state part alone), 0.03 eV for O (2%; 8 molecules; 0.05 eV in the final-state part alone), 0.18 eV for Si (7%; 6 molecules; 0.11 eV in the final-state part alone) and 0.04 eV for Co (5%; 2 molecules; 0.17 eV in the final-state part alone). In tests on Al, Cu or Ru, a line moved by 0.02 eV on average and 0.07 at most with the holes twice as far apart, at the same coverage (6 holes, in PBEsol); by 0.01 eV on average and 0.02 at most with a finer k-mesh (6 holes, in PBEsol); by 0.04 eV on average and 0.14 at most with a cutoff of 600 eV and exact projectors (6 holes, in r²SCAN). At the top of a tall species the holes' distance moved one by 0.11 eV. No thicker slab of a metal was tested. No shift of a surface species from a free molecule was checked against measurements, and such a one also has the error of the face's vacuum level. The lines are for this coverage, and include the field of the species in the other cells. In three PBEsol tests outside metals, a quarter of the coverage moved a line by 0.14 to 0.37 eV, or 14 to 27% of the species' change to the vacuum level. A line also depends on its structure: bonds 0.02 Å shorter moved one molecule's Hf 4f by 0.22 eV.", "doubts_on_the_structure": ["It counts as whole, but has 1 W–Cl bond stretched by over 18%, and so has gone part of the way to a reaction."], "not_calculated": "The lines of 1 further sort of atom in or beside the species.", "substrate": {"about": "Its own lines are of a hole in a supercell of 81 atoms of the bulk crystal, at the slab's calculated lattice. The scales' crystals have lattices of their own, so even a pure metal's line can differ a little from the one that sets its scale.", "binding_energy_eV": {"Co 2p3/2": {"r²SCAN": 778.54, "RPBE": 778.61, "PBEsol": 778.59}, "Si 2p3/2": {"r²SCAN": 99.39, "RPBE": 99.5, "PBEsol": 99.58}}, "clean_face's_work_function_eV": {"r²SCAN": 5.29, "RPBE": 5.06, "PBEsol": 5.2}, "work_function_with_the_species_in_r²SCAN_eV": 5.39}, "lines": [{"line": "W 4f7/2", "atom": "W1", "which_is": "W in WOCl4, bonded to O and 4 Cl, and to Si and Co of the surface", "atoms_like_it_with_itself": 1, "bond_lengths_ang": {"O": [1.82], "Cl": [2.3, 2.46, 2.49, 2.85], "surface Si": [2.52], "surface Co": [2.72]}, "height_over_the_clean_face's_outermost_heavy_atom_ang": 1.9, "binding_energy_eV": {"r²SCAN": 32.41, "RPBE": 32.32, "PBEsol": 32.3}, "shifts": [{"from": "free WOCl4's W bonded to O and 4 Cl", "eV": {"r²SCAN": -5.18, "RPBE": -5.03, "PBEsol": -4.92}, "initial-state_part_in_r²SCAN_eV": -1.63, "final-state_part_in_r²SCAN_eV": -3.55}], "in_r²SCAN": {"bader_charge_without_and_with_the_hole_e": [1.7, 1.26], "species'_gain_of_bader_electrons_with_the_hole": 1.25, "correction_for_the_hole's_images_already_included_eV": 0.0}}, {"line": "Cl 2p3/2", "atom": "Cl2", "which_is": "Cl in WOCl4, bonded to W, and to Co and Si of the surface", "atoms_like_it_with_itself": 1, "bond_lengths_ang": {"W": [2.85], "surface Co": [2.34], "surface Si": [2.41]}, "height_over_the_clean_face's_outermost_heavy_atom_ang": 1.8, "binding_energy_eV": {"r²SCAN": 198.49, "RPBE": 198.53, "PBEsol": 198.6}, "shifts": [{"from": "free WOCl4's Cl bonded to W", "eV": {"r²SCAN": -2.23, "RPBE": -2.32, "PBEsol": -2.22}, "initial-state_part_in_r²SCAN_eV": 0.43, "final-state_part_in_r²SCAN_eV": -2.66}], "in_r²SCAN": {"bader_charge_without_and_with_the_hole_e": [-0.58, -0.05], "species'_gain_of_bader_electrons_with_the_hole": 0.59, "correction_for_the_hole's_images_already_included_eV": -0.01}}, {"line": "O 1s", "atom": "O3", "which_is": "O in WOCl4, bonded to W, and to Si of the surface", "atoms_like_it_with_itself": 1, "bond_lengths_ang": {"W": [1.82], "surface Si": [1.72]}, "height_over_the_clean_face's_outermost_heavy_atom_ang": 1.6, "binding_energy_eV": {"r²SCAN": 530.86, "RPBE": 530.85, "PBEsol": 531.0}, "shifts": [{"from": "free WOCl4's O bonded to W", "eV": {"r²SCAN": -2.7, "RPBE": -2.76, "PBEsol": -2.67}, "initial-state_part_in_r²SCAN_eV": -0.32, "final-state_part_in_r²SCAN_eV": -2.38}], "in_r²SCAN": {"bader_charge_without_and_with_the_hole_e": [-1.22, -0.82], "species'_gain_of_bader_electrons_with_the_hole": 0.77, "correction_for_the_hole's_images_already_included_eV": 0.0}}, {"line": "Cl 2p3/2", "atom": "Cl4", "which_is": "Cl in WOCl4, bonded to W, and to Si of the surface", "atoms_like_it_with_itself": 2, "bond_lengths_ang": {"W": [2.49], "surface Si": [2.38]}, "height_over_the_clean_face's_outermost_heavy_atom_ang": 2.1, "binding_energy_eV": {"r²SCAN": 198.69, "RPBE": 198.74, "PBEsol": 198.78}, "shifts": [{"from": "free WOCl4's Cl bonded to W", "eV": {"r²SCAN": -2.03, "RPBE": -2.11, "PBEsol": -2.04}, "initial-state_part_in_r²SCAN_eV": 0.43, "final-state_part_in_r²SCAN_eV": -2.46}], "in_r²SCAN": {"bader_charge_without_and_with_the_hole_e": [-0.61, -0.04], "species'_gain_of_bader_electrons_with_the_hole": 0.6, "range_of_the_like_atoms'_initial-state_shifts_from_this_one_eV": [0.0, 0.32], "correction_for_the_hole's_images_already_included_eV": -0.01}}, {"line": "Cl 2p3/2", "atom": "Cl5", "which_is": "Cl in WOCl4, bonded to W", "atoms_like_it_with_itself": 1, "bond_lengths_ang": {"W": [2.3]}, "height_over_the_clean_face's_outermost_heavy_atom_ang": 4.1, "doubt": "The hole draws much of an electron from the slab, although it lies over 4 Å above the surface. That state may be weak in a spectrum, whose main line would then lie higher.", "binding_energy_eV": {"r²SCAN": 198.03, "RPBE": 198.13, "PBEsol": 198.15}, "shifts": [{"from": "free WOCl4's Cl bonded to W", "eV": {"r²SCAN": -2.68, "RPBE": -2.72, "PBEsol": -2.66}, "initial-state_part_in_r²SCAN_eV": -0.48, "final-state_part_in_r²SCAN_eV": -2.2}], "in_r²SCAN": {"bader_charge_without_and_with_the_hole_e": [-0.5, 0.03], "species'_gain_of_bader_electrons_with_the_hole": 0.84, "correction_for_the_hole's_images_already_included_eV": -0.09}}, {"line": "Si 2p3/2", "atom": "Si6", "which_is": "surface Si bonded to 3 Co and 2 Si, and to Cl and W of the species", "atoms_like_it_with_itself": 1, "bond_lengths_ang": {"Co": [2.2, 2.23, 2.35], "Si": [2.5, 2.58], "species Cl": [2.41], "species W": [2.52]}, "height_over_the_clean_face's_outermost_heavy_atom_ang": -0.1, "binding_energy_eV": {"r²SCAN": 99.24, "RPBE": 99.33, "PBEsol": 99.41}, "shifts": [{"from": "the substrate's own line", "eV": {"r²SCAN": -0.14, "RPBE": -0.17, "PBEsol": -0.16}, "initial-state_part_in_r²SCAN_eV": -0.1, "final-state_part_in_r²SCAN_eV": -0.04}], "in_r²SCAN": {"bader_charge_without_and_with_the_hole_e": [0.74, -0.3], "correction_for_the_hole's_images_already_included_eV": 0.0}}, {"line": "Co 2p3/2", "atom": "Co7", "which_is": "surface Co bonded to 7 Si, and to W of the species", "atoms_like_it_with_itself": 1, "bond_lengths_ang": {"Si": "2.20 to 2.32", "species W": [2.72]}, "height_over_the_clean_face's_outermost_heavy_atom_ang": -0.7, "binding_energy_eV": {"r²SCAN": 778.53, "RPBE": 778.59, "PBEsol": 778.58}, "shifts": [{"from": "the substrate's own line", "eV": {"r²SCAN": -0.01, "RPBE": -0.02, "PBEsol": -0.01}, "initial-state_part_in_r²SCAN_eV": 0.06, "final-state_part_in_r²SCAN_eV": -0.07}], "in_r²SCAN": {"bader_charge_without_and_with_the_hole_e": [-1.21, -0.9], "correction_for_the_hole's_images_already_included_eV": 0.0}}, {"line": "Co 2p3/2", "atom": "Co8", "which_is": "surface Co bonded to 7 Si, and to Cl of the species", "atoms_like_it_with_itself": 1, "bond_lengths_ang": {"Si": "2.31 to 2.44", "species Cl": [2.34]}, "height_over_the_clean_face's_outermost_heavy_atom_ang": -0.4, "binding_energy_eV": {"r²SCAN": 778.27, "RPBE": 778.32, "PBEsol": 778.34}, "shifts": [{"from": "the substrate's own line", "eV": {"r²SCAN": -0.27, "RPBE": -0.28, "PBEsol": -0.26}, "initial-state_part_in_r²SCAN_eV": -0.03, "final-state_part_in_r²SCAN_eV": -0.24}], "in_r²SCAN": {"bader_charge_without_and_with_the_hole_e": [-0.7, -0.47], "correction_for_the_hole's_images_already_included_eV": 0.0}}, {"line": "Si 2p3/2", "atom": "Si9", "which_is": "surface Si bonded to 3 Co and 2 Si, and to Cl of the species", "atoms_like_it_with_itself": 2, "bond_lengths_ang": {"Co": [2.27, 2.29, 2.32], "Si": [2.53, 2.61], "species Cl": [2.38]}, "height_over_the_clean_face's_outermost_heavy_atom_ang": -0.1, "binding_energy_eV": {"r²SCAN": 99.37, "RPBE": 99.45, "PBEsol": 99.56}, "shifts": [{"from": "the substrate's own line", "eV": {"r²SCAN": -0.02, "RPBE": -0.04, "PBEsol": -0.01}, "initial-state_part_in_r²SCAN_eV": 0.18, "final-state_part_in_r²SCAN_eV": -0.2}], "in_r²SCAN": {"bader_charge_without_and_with_the_hole_e": [0.71, -0.15], "correction_for_the_hole's_images_already_included_eV": 0.0}}], "agreement_of_the_functionals": {"shifts_whose_sign_they_agree_on": 7, "shifts_whose_sign_they_disagree_on": 0, "other_shifts_within_0.1_eV_of_zero_in_one_or_more": 2, "their_mean_span": "0.07 eV, or 4% of the shifts' mean size"}, "clean_face's_top_atoms'_binding_energies_in_r²SCAN_eV": ["Si bonded to 3 Co and 3 Si, 0.0 Å deep: 98.54", "Co bonded to 7 Si, 0.7 Å deep: 778.24", "Si bonded to 4 Co and 3 Si, 1.4 Å deep: 99.23", "Si bonded to 4 Co, 2.9 Å deep: 99.33"], "structure": {"about": "In Å, with z along the outward normal. The atoms with lines are numbered, and the rest of the species and the slab's nearest atoms follow.", "cell_ang": [[11.259, 0.0, 0.0], [-5.629, 9.75, 0.0], [0.0, 0.0, 22.0]], "atoms": ["W1 0.00 0.00 0.00", "Cl2 2.79 0.55 -0.09", "O3 -1.78 -0.31 -0.25", "Cl4 0.16 -2.47 0.22", "Cl5 0.62 0.08 2.22", "Si6 1.56 -0.35 -1.95", "Co7 -0.18 0.85 -2.58", "Co8 3.53 0.89 -2.28", "Si9 -0.20 -3.40 -1.93", "Cl -0.27 2.43 0.32", "Si -2.12 -0.24 -1.94", "Co 1.71 -2.40 -2.80", "Co -0.20 -5.60 -2.46", "Si -0.22 3.02 -1.87", "Si -2.06 1.93 -3.28", "Si 1.69 1.94 -3.28", "Co -2.12 -2.41 -2.71", "Si -0.23 0.88 -4.88", "Si -0.25 -1.32 -3.38", "Si 5.51 -0.21 -1.85", "Si 3.55 3.15 -1.84", "Si 3.60 -1.24 -3.25", "Si 5.38 1.97 -3.26", "Si 3.54 0.89 -4.71", "Si 1.67 -4.61 -3.29", "Si -2.10 -4.58 -3.33", "Co 7.29 0.89 -2.58"]}, "run_times": ["the ground state of a slab in VASP, in PBEsol and then RPBE and then r²SCAN (87 atoms): 1,329 s on 16 vCPUs (Intel Xeon).", "a core hole of a slab in VASP, in PBEsol and then RPBE and then r²SCAN, 9 runs (87 atoms): 1,768 to 2,619 s each on 16 vCPUs (AMD EPYC, Intel Xeon)."]}